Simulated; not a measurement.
{"formula": "CaPdAs", "space_group": "Pnma", "property": "elastic stiffness", "method": {"name": "r²SCAN, from the stresses under small strains with the atoms relaxed, at 0 K", "program": "dft", "known_error": "In our tests of r²SCAN on semiconductors and insulators without moments, the bulk modulus was typically 6% from the measured one (167 crystals), and the shear modulus 4%, mostly too high (57). The strained cells have tetrahedra with Blöchl's correction."}, "caution": "Some of these results are doubtful; see the notes after them.", "values": {"bulk_modulus_GPa": null, "shear_modulus_GPa": null, "young_modulus_GPa": null, "poisson_ratio": null, "elastically_stable": null, "elastic_constants_GPa": null, "density_g_per_cm3": 5.7}, "structure": {"cell": {"a": 7.166, "b": 8.644, "c": 16.674}, "sites": [["Ca", "8d", 0.234, 0.0082, 0.1882], ["Ca", "8d", 0.2487, 0.0205, 0.4385], ["Pd", "4c", 0.3917, 0.25, 0.3079], ["Pd", "4c", 0.3948, 0.25, 0.8328], ["Pd", "4c", 0.4055, 0.25, 0.039], ["Pd", "4c", 0.4836, 0.25, 0.5704], ["As", "4c", 0.0502, 0.25, 0.3223], ["As", "4c", 0.0714, 0.25, 0.7905], ["As", "4c", 0.0763, 0.25, 0.0706], ["As", "4c", 0.1409, 0.25, 0.5664]], "relaxed_in": "r²SCAN", "starting_structure": "a calculated one from the Materials Project"}, "ground_state": {"method": "r²SCAN", "program": "dft", "energy_above_hull_meV_per_atom": 0, "magnetic_order": "none"}, "notes_on_the_results": {"notes": ["A strain of about 1% moves atoms by up to 0.15 Å, too far for the stresses to be taken as linear in it, so there are no reliable elastic constants. The crystal is very soft along that motion, or unstable. Atoms of the site As2, counting that element's sites in the structure's order, move furthest, one of them roughly along b, under the strain ε₁ = +1%, ε₄ = +1.5% (x along a and y in the plane of a and b).", "A linear fit to the stresses all the same gives, in GPa, C₁₁ = 155, C₁₂ = 40.6, C₁₃ = 74.2, C₂₂ = 100, C₂₃ = 37.9, C₃₃ = 145, C₄₄ = 2.0, C₅₅ = 38.5, C₆₆ = 12.7 (atoms relaxed under strains of about 1%, x along a and y in the plane of a and b). Hill's mean of those gives a bulk modulus of 75.3 GPa and a shear modulus of 17.4 GPa. These numbers may be far off, and don't count as results.", "The remaining notes are on the crystal's structure and ground state.", "In r²SCAN, a gap as narrow as this crystal's is often half the real one, or less."]}, "run_times": {"this_property": ["r²SCAN relaxation in a fixed cell for the elastic constants, 6 runs (48 atoms, 224 k-points): from 85 s (6 steps) to 7.6 min (8 steps) on 16 vCPUs, summing to 29 min."]}}